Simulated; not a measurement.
{"defect": "La in place of Hf", "place": "2.6 Å from the electrode's outer plane at interface 1", "stack": "monoclinic HfO₂(010) between W(110) electrodes", "series": ["La in place of the oxide's cation, in a stack of monoclinic HfO₂(010) between W(110) electrodes, by its depth", "Impurities in place of the oxide's cation at interface 1, in a stack of monoclinic HfO₂(010) between W(110) electrodes, by the element", "La in place of the oxide's cation at the interface, for monoclinic HfO₂ between electrodes, by the electrode"], "model": "The clean cell has 243 atoms and an area of 107 Å², with sides of 10.6 and 10.2 Å. It repeats the electrode and the oxide with no vacuum, so it's a shorted capacitor with two interfaces, whose outer planes of metal are 21.1 Å apart. The electrode is 5 atomic planes of bcc W(110). It's strained by +1.9% and −1.6% in the plane, to fit the oxide, which has r²SCAN's lattice. The oxide has its exact formula, with no further oxygen for the electrode. From interface 1 to 2, its planes of 8 cations have 8, 16, 16, 16, 16, 16, 16 and 8 O atoms before, between and after them. The learned potential PET-MAD annealed its faces from 2200 K, with springs that kept the electrode whole and the layers from mixing. r²SCAN took the lowest of 3 such stacks, tried 14 local disturbances on it (none of the last round lowered it by over 0.06 eV), and relaxed its atoms and period. It is one model, and a real interface has many structures.", "method": "Plane-wave PAW DFT, with waves that fade out about a cutoff of 510 eV and end at 561, a shifted 2×2×1 k-mesh and 0.2 eV of Gaussian smearing, extrapolated to none. The meta-GGA r²SCAN relaxed all the atoms. The screened hybrid HSE06, the meta-GGA LAK and the GGA PBEsol are single points on its structures. Each functional's last run had a search for lower electronic states, and a free spin unless a note says otherwise. A hybrid gives the oxide the widest gap of these, and is the least suited to the metal. The learned potential PET-MAD relaxed 11 starts at this site. r²SCAN relaxed 3 of the resulting forms. Before r²SCAN's lowest form was chosen, another learned potential relaxed 64 distortions of the best so far, and r²SCAN relaxed 3 of the new forms that it gave. The lattice is the clean stack's. Every formation energy includes r²SCAN's step to a 4×4×1 mesh, which is +0.03 eV. The oxide's band edges are its bulk's in the same functional, lined up by the potential at its inner atoms. The cell is neutral, so any charge on the defect comes from the electrodes, whose Fermi level sets it. Every value is for this cell's 9.4 × 10¹³ defects per cm², with no correction to a lone defect. Inside the oxide that density favours smaller charges, lowers a positive defect's levels and raises a negative one's. No value has vibrations or temperature.", "known_errors": "Against 10 measured barriers for electrons, in stacks with stoichiometric interfaces, HSE06 was 1.34 eV off on average (42% of their size), mostly too low. That failed our check, as it did no better between like cases than predicting no change. Against 8 measured barriers for electrons, in stacks with oxidised interfaces, HSE06 was 0.80 eV off on average (25% of their size), mostly too low. That failed our check, as it did no better between like cases than predicting no change. A defect's shift of the barrier had the measured sign in 9 of 9 cases in HSE06, as a median over sites, though 7 of those medians were under 0.1 eV. No formation energy or size of a shift was checked. Where this model's barriers differ from a real gate's, a defect inside the oxide can take another charge there, and its energy differs by about its charge times that. In r²SCAN, doubling the cell's area (at one k-point) lowered the formation energies of charged defects inside the oxide by 0.07 to 0.21 eV in HfO₂ (four cases, averaging 3.5% of their mean size) and by 0.4 to 0.5 eV in SiO₂ (three, 23%). It moved two in amorphous Al₂O₃ by −0.1 and +0.7 eV, the second of which had rebuilt the small cell's glass, and two at an interface by up to 0.06 eV. A harder search, from other random starts, agreed within 0.02 eV in 22 of 23 sampled cases, and lowered one O vacancy in a glass by 1.4 eV (23%). Both used only PET-MAD. Further starts from another learned potential lowered 5 of 50 cases by over 0.1 eV, by a median of 0.4 eV (19%) and up to 4.8, and the method says whether this case had those. No search annealed, so a lower form can still be missed, above all in a glass.", "conventions": "A formation energy exchanges atoms with double hcp La and hcp Hf. A solid element has its r²SCAN structure and no spin, and a hybrid's energy for a metal is a doubtful zero. Edges and peaks count from the Fermi level, and the near atoms' places from the defect, with z rising through the oxide from interface 1 to 2. The barrier runs from the Fermi level to the oxide's conduction edge. The bands' shift fades towards a far electrode because the two are shorted. The barrier's shift follows that of the bands back to the nearer interface, and a positive one raises the electrode's effective work function. A peak is one in the density of Kohn–Sham states on the oxide's atoms near the defect, between −5 and +2.8 eV, and isn't a charge transition level. An orbital of both spins that lay wholly on those atoms would count as two states.", "the_site_in_the_clean_stack_in_r²SCAN": [{"atom": "Hf85", "bonds_angstrom": ["O 2.01", "O 2.04", "O 2.10", "O 2.19", "O 2.20"], "bader_charge": 2.4}], "formation_energy_eV": {"HSE06": -0.04, "LAK": 0.25, "r²SCAN": -0.04, "PBEsol": -0.28}, "electron_barrier_of_the_clean_interface_eV": {"HSE06": 1.43, "LAK": 1.17, "r²SCAN": 1.04, "PBEsol": 0.79}, "shift_of_that_barrier_eV": {"HSE06": 0.07, "LAK": 0.06, "r²SCAN": 0.07, "PBEsol": 0.07}, "agreement_of_the_functionals": {"formation_energy": "opposite signs, with a spread of 0.53 eV, or 348% of its mean size", "shift_of_the_barrier": "the same sign in all, with a spread of 0.01 eV, or 15% of its mean size"}, "relaxed_structure": {"r²SCAN": {"bonds_angstrom": {"La244": {"O93": 2.23, "O76": 2.27, "O96": 2.42, "O101": 2.44, "O81": 2.65, "W72": 2.99, "W75": 3.54}}, "new_bonds_between_host_atoms_angstrom": {"W61–O81": 2.42}, "largest_move_of_a_host_atom_angstrom": {"within 5 Å": 0.61, "beyond": 0.14}, "near_atoms_angstrom": {"La244": [0.0, 0.0, 0.0], "O93": [-0.21, -1.92, 1.11], "O76": [1.7, 1.29, -0.76], "O96": [1.29, 1.02, 1.78], "O101": [-1.49, 0.93, 1.69], "O81": [-1.49, 1.82, -1.23], "W72": [-1.07, 0.4, -2.76], "W68": [1.75, 1.08, -2.73], "O104": [2.41, -1.64, 1.94], "Hf111": [-0.08, 2.27, 2.71], "W75": [1.44, -1.59, -2.81], "Hf90": [2.73, 2.14, 0.68], "Hf89": [-1.85, -2.99, 0.5], "O95": [-0.92, 3.26, 1.08], "Hf91": [-2.71, 2.35, 0.52], "W63": [-1.3, -2.3, -2.55], "O105": [-2.76, -1.72, 1.84]}}}, "other_minima_without_the_electronic_search": {"r²SCAN": [{"eV_higher": 0.13, "bonded_to": "four O and two W"}, {"eV_higher": 0.23, "bonded_to": "five O and two W"}, {"eV_higher": 0.6, "bonded_to": "five O and one W"}]}, "electrons": {"HSE06": {"oxide_edges_nearest_the_defect_in_the_clean_stack_eV": {"valence": -4.24, "conduction": 1.44}, "those_edges_as_the_layer_of_defects_shifts_them_eV": {"valence": -4.19, "conduction": 1.49}, "peaks_that_it_adds_in_that_gap": "none found", "bader_electrons_gained_by_the_electrode": -0.36, "bader_charges": {"La244": 1.98, "O93": -1.36, "O76": -1.3, "O96": -1.39, "O101": -1.4, "O81": -1.35, "W72": 0.04}, "their_changes_from_the_clean_stack": {"O93": 0.04, "O76": 0.02, "O96": 0.01, "O101": 0.01, "O81": 0.03, "W72": 0.12}, "spin_on_the_near_atoms_muB": 0.19, "shift_of_the_oxide's_bands_eV_by_distance_from_that_interface": {"5 Å": 0.05, "8 Å": 0.05, "11 Å": 0.04, "14 Å": 0.03, "17 Å": 0.02}}, "LAK": {"oxide_edges_nearest_the_defect_in_the_clean_stack_eV": {"valence": -3.62, "conduction": 1.19}, "those_edges_as_the_layer_of_defects_shifts_them_eV": {"valence": -3.57, "conduction": 1.24}, "peaks_that_it_adds_in_that_gap": "none found", "bader_electrons_gained_by_the_electrode": -0.38, "bader_charges": {"La244": 1.97, "O93": -1.35, "O76": -1.3, "O96": -1.39, "O101": -1.4, "O81": -1.35, "W72": 0.04}, "their_changes_from_the_clean_stack": {"O93": 0.04, "O76": 0.02, "O96": 0.01, "O101": 0.01, "O81": 0.02, "W72": 0.14}, "spin_on_the_near_atoms_muB": 0.42, "shift_of_the_oxide's_bands_eV_by_distance_from_that_interface": {"5 Å": 0.05, "8 Å": 0.04, "11 Å": 0.03, "14 Å": 0.02, "17 Å": 0.02}}, "r²SCAN": {"oxide_edges_nearest_the_defect_in_the_clean_stack_eV": {"valence": -3.53, "conduction": 1.05}, "those_edges_as_the_layer_of_defects_shifts_them_eV": {"valence": -3.47, "conduction": 1.11}, "peaks_that_it_adds_in_that_gap": "none found", "bader_electrons_gained_by_the_electrode": -0.34, "bader_charges": {"La244": 1.94, "O93": -1.33, "O76": -1.27, "O96": -1.36, "O101": -1.38, "O81": -1.32, "W72": 0.05}, "their_changes_from_the_clean_stack": {"O93": 0.04, "O76": 0.02, "O96": 0.01, "O101": 0.01, "O81": 0.03, "W72": 0.11}, "spin_on_the_near_atoms_muB": 0.07, "shift_of_the_oxide's_bands_eV_by_distance_from_that_interface": {"5 Å": 0.06, "8 Å": 0.05, "11 Å": 0.04, "14 Å": 0.03, "17 Å": 0.02}}, "PBEsol": {"oxide_edges_nearest_the_defect_in_the_clean_stack_eV": {"valence": -3.17, "conduction": 0.8}, "those_edges_as_the_layer_of_defects_shifts_them_eV": {"valence": -3.12, "conduction": 0.86}, "peaks_that_it_adds_in_that_gap": "none found", "bader_electrons_gained_by_the_electrode": -0.3, "bader_charges": {"La244": 1.85, "O93": -1.28, "O76": -1.22, "O96": -1.31, "O101": -1.32, "O81": -1.26, "W72": 0.06}, "their_changes_from_the_clean_stack": {"O93": 0.04, "O76": 0.02, "O96": 0.01, "O101": 0.01, "O81": 0.03, "W72": 0.09}, "spin_on_the_near_atoms_muB": 0.0, "shift_of_the_oxide's_bands_eV_by_distance_from_that_interface": {"5 Å": 0.06, "8 Å": 0.05, "11 Å": 0.04, "14 Å": 0.03, "17 Å": 0.02}}}, "run_times": ["search of the defect's forms with the learned potential PET-MAD (243 atoms): 165 s on 16 vCPUs (Intel Xeon).", "relaxation with r²SCAN, 7 runs (243 atoms): 144 to 1,199 s each on 16 vCPUs (AMD EPYC, AMD EPYC 9755, Intel Xeon, Intel Xeon 6975P-C).", "single point with r²SCAN, 4 runs (243 atoms): 370 to 11,529 s each on 32 vCPUs (AMD EPYC, AMD EPYC 9755, Intel Xeon).", "relaxations with a learned potential, and not DFT (243 atoms): 6 s on one shared H100.", "single point with HSE06 (243 atoms): 525 s on one H200.", "run in the DFT code that needed a larger machine (243 atoms): 5,149 s on 60 vCPUs (Intel Xeon).", "single point with HSE06 (243 atoms): 632 s on one H100.", "single point with LAK, 2 runs (243 atoms): 4,608 to 13,381 s each on 32 vCPUs (AMD EPYC, Intel Xeon).", "single point with PBEsol, 2 runs (243 atoms): 478 to 686 s each on 32 vCPUs (AMD EPYC)."]}